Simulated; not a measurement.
{"formula": "Tl2Cu2SnS4", "space_group": "Ibam", "property": "relaxed structure and ground state", "method": {"name": "rev-vdW-DF2", "program": "VASP 6.6.1", "in_general": "The crystal is relaxed with density functional theory in VASP, a plane-wave PAW code, using rev-vdW-DF2, a nonlocal van der Waals functional, with spin. DFT starts from a learned potential's guess (PET-MAD or PET-OMat) where that lies near the starting structure, and from the starting structure too where the guess goes far. A few collinear magnetic orders are tried wherever a moment survives, and the relaxation keeps the starting symmetry unless such an order lowers it. All this is at 0 K, for perfectly ordered crystals, without zero-point energy, spin–orbit coupling or a Hubbard U. VASP gives the energies, forces and stresses, and our own optimiser moves the atoms and the cell, with the stress corrected for the finite cutoff.", "caveats": ["Spin–orbit coupling, which is left out, may narrow or close this gap. In our tests on 202 insulators with thallium, pooled over methods from PBE and r²SCAN to hybrids and G₀W₀, it took 0.15 eV off the gap in the median, and up to 1.0."]}, "structure": {"cell": {"a": 5.308, "b": 11.421, "c": 13.53}, "sites": [["Tl", "8j", 0.2363, 0.3788, 0], ["Cu", "8g", 0, 0.2768, 0.25], ["Sn", "4a", 0, 0, 0.25], ["S", "16k", 0.2348, 0.131, 0.1418]], "relaxed_in": "rev-vdW-DF2", "starting_structure": "a measured one from the Crystallography Open Database", "before_relaxation": {"space_group": "Ibam", "cell": {"a": 5.379, "b": 11.268, "c": 13.413}, "sites": [["Tl", "8j", 0.2345, 0.3784, 0], ["Cu", "8g", 0, 0.2809, 0.25], ["Sn", "4a", 0, 0, 0.25], ["S", "16k", 0.2309, 0.1283, 0.1415]]}}, "values": {"volume_Å3_per_atom": 22.78, "density_g_per_cm3": 6.34, "formation_energy_eV_per_atom": -0.355, "band_gap_eV": 0.17, "least_direct_gap_eV": 0.59, "magnetic_order": "none"}, "measured": ["Measured at 175 K: a = 5.379 Å, b = 11.268 Å and c = 13.413 Å (McGuire et al., Chemistry of Materials, 2005; COD 4000522). The relaxed volume is 0.9% larger. In the measured cell, the relaxed fractional coordinates put every atom within 0.05 Å of its measured place."], "notes_on_the_results": {"notes": ["Relaxed Tl₂Cu₂SnS₄: space group Ibam, 18 atoms in the primitive cell, 22.78 Å³ per atom, 6.34 g/cm³", "Neighbours: Tl has 8 S at 3.27 to 3.46 Å and 1 Tl at 3.74 Å [TlS₈ cube]. Cu has 4 S (2 at 2.29 and 2 at 2.54 Å) and 2 Cu at 2.72 Å [CuS₄ tetrahedron, uneven bonds, angles 98 to 125°]. Sn has 4 S at 2.44 Å [SnS₄ tetrahedron, angles 104 to 118°]. S has 2 Cu at 2.29 and 2.54 Å, 1 Sn at 2.44 Å and 4 Tl at 3.27 to 3.46 Å. The shortest Cu–Sn distance is 3.16 Å, Tl–Cu 3.79 Å and Tl–Sn 3.91 Å.", "Formation energy: −0.355 eV per atom, from hcp Tl (space group P6_3/mmc), fcc Cu (space group Fm-3m), grey Sn (space group Fd-3m) and orthorhombic S₈ (space group Fddd).", "Magnetism: no moments survive from a start with parallel spins.", "Band gap (rev-vdW-DF2): 0.17 eV, indirect, from a point near k = (0.36, 0, 0) to Γ. The least direct gap is 0.59 eV, at Γ. Spin–orbit coupling, which is left out, may narrow or close this gap. In our tests on 202 insulators with thallium, pooled over methods from PBE and r²SCAN to hybrids and G₀W₀, it took 0.15 eV off the gap in the median, and up to 1.0. Here k is in the reciprocal axes of the conventional cell."]}, "run_times": {"this_calculation": ["VASP, rev-vdW-DF2 single point, 2 runs (18 atoms): 2.0 min (12 k-points, spin-polarised, light settings) and 3.0 min (96 k-points) on 32 vCPUs (AMD EPYC).", "The learned potential PET-OMat, finite-difference Hessian to precondition DFT's relaxation, 2 runs (18 atoms): 10 to 18 s each on 4 vCPUs.", "VASP, rev-vdW-DF2 relaxation, 2 runs (18 atoms, 5 steps): 6.9 min (72 k-points) and 7.1 min (24 k-points) on 32 vCPUs (AMD EPYC).", "VASP, rev-vdW-DF2 single point with band energies (18 atoms, 72 k-points, bands at 100 k-points): 14 min on 32 vCPUs (Intel Xeon).", "Together these used 18 vCPU-hours."]}}